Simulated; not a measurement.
{"property": "segregation of a dopant, solute or vacancy to a planar fault", "host": "Cu", "host_structure": "fcc", "fault": "coherent twin boundary on (1 1 1)", "guest": "Fe on a site of Cu", "series": ["Guests on sites of Cu at the coherent twin boundary on (1 1 1) in fcc Cu"], "definition": "A segregation energy is that of the cell with the guest at a site, less that with it at the reference, 8.3 Å from the fault's middle. A negative one means that the fault binds the guest.", "method": "r²SCAN, with plane waves and PAW, in a fixed periodic cell of 192 sites, in which the faults lie 17 Å apart and the guest 8.8 Å from its images. The learned potential PET-MAD, which knows no charge, relaxed 15 starts, with the guest or its neighbours pushed off each site. r²SCAN relaxed every atom, from each ideal site, keeping each start's symmetry. The plane waves faded out smoothly about a cutoff of 510 eV, with Gaussian smearing of 0.2 eV, and energies are taken to zero width. It was relaxed on 4×4×1 k-points, and its energy is on 7×7×2. The DFT code's search for lower electronic states ran on each final structure, on the coarser mesh, and included magnetic ones. PBEsol and RPBE repeated the main sites as single points on r²SCAN's structures, at 390 and 390 eV. The structures were scaled by 0.997 for PBEsol and 1.027 for RPBE, which brings the pure host to that functional's own volume. There is no spin–orbit coupling, and no vibration or temperature. Neighbours are listed out to 3.08 Å, or to 1.22 times the nearest one's distance if that is more.", "known_errors": "No segregation energy has been checked directly. The changes that they imply in an intrinsic fault's energy missed their check against four measured alloys of Cu and Ag, with 5 to 10% of solute: all fell, as measured, but the median error was 75% (8 mJ/m²), and the three of Cu fell too far. Wider or longer cells, or denser k-meshes, moved the energies of ten substitutional solutes in nonmagnetic elemental metals by 0.005 eV (5%) on average, and at most by 0.02. Larger cells weren't tried in compounds. A search with three times the starts and no symmetry changed one of 13 cases drawn at random, none of them an interstitial, by over 0.01 eV. That was Ni in TiN, by 0.06, which can leave its site in several directions. A metal's expansion is an estimate, corrected by the finer mesh's stress and a guessed stiffness, and can differ by 0.05 Å from its relaxed structure's.", "doubts": ["Some of these results are doubtful; see the notes after them."], "segregation_energy_on_the_site_nearest_the_fault's_middle_eV": {"r2SCAN": 0.036, "PBEsol": 0.049, "RPBE": 0.051}, "agreement": "The methods agree on the sign. They span 0.015, or 33% of their mean size.", "lowest_site_near_the_fault": {"height_ang": -4.13, "segregation_energy_eV": {"r2SCAN": 0.001, "PBEsol": -0.003, "RPBE": 0.0}}, "sites": [{"height_ang": 0.0, "segregation_energy_eV": {"r2SCAN": 0.036, "PBEsol": 0.049, "RPBE": 0.051}, "r2SCAN": {"without_the_guest": {"stacking": "hexagonal", "neighbours_ang": "12 Cu at 2.530", "bader_charge_e": 0.0}, "neighbours_ang": "6 Cu at 2.532, 6 Cu at 2.551", "move_off_the_site_ang": 0.0, "bader_charge_e": 0.43, "moment_muB": 2.97}}, {"height_ang": -2.07, "segregation_energy_eV": {"r2SCAN": 0.002, "PBEsol": 0.005, "RPBE": 0.002}, "r2SCAN": {"without_the_guest": {"stacking": "cubic", "neighbours_ang": "9 Cu at 2.528, 3 Cu at 2.532", "bader_charge_e": 0.0}, "neighbours_ang": "12 Cu at 2.538", "move_off_the_site_ang": 0.0, "bader_charge_e": 0.43, "moment_muB": 2.97, "segregation_on_the_coarser_mesh_eV": 0.003}}, {"height_ang": -4.13, "segregation_energy_eV": {"r2SCAN": 0.001, "PBEsol": -0.003, "RPBE": 0.0}, "r2SCAN": {"without_the_guest": {"stacking": "cubic", "neighbours_ang": "12 Cu at 2.528", "bader_charge_e": 0.0}, "neighbours_ang": "6 Cu at 2.534, 6 Cu at 2.539", "move_off_the_site_ang": 0.0, "bader_charge_e": 0.43, "moment_muB": 2.96, "segregation_on_the_coarser_mesh_eV": 0.004}}, {"height_ang": -6.2, "segregation_energy_eV": {"r2SCAN": -0.002}, "r2SCAN": {"without_the_guest": {"stacking": "cubic", "neighbours_ang": "12 Cu at 2.528", "bader_charge_e": 0.0}, "neighbours_ang": "6 Cu at 2.534, 6 Cu at 2.539", "move_off_the_site_ang": 0.0, "bader_charge_e": 0.42, "moment_muB": 2.96, "segregation_on_the_coarser_mesh_eV": 0.002}}, {"height_ang": -8.26, "role": "the reference", "stands_at_eV": 0.0, "r2SCAN": {"without_the_guest": {"stacking": "cubic", "neighbours_ang": "12 Cu at 2.528", "bader_charge_e": 0.0}, "neighbours_ang": "12 Cu at 2.537", "move_off_the_site_ang": 0.0, "bader_charge_e": 0.43, "moment_muB": 2.96}}], "change_in_the_fault's_energy_for_each_percent_of_those_sites_mJ_per_m2": {"about": "It's an estimate for dilute guests spread at random, with no segregation. One part sums the energies on the 5 atomic planes of Cu nearest the fault, and is uncertain by about 0.7, from the reference alone. The other is from the fault's own stress, as each per cent changes the lattice by +0.04%, taken as alike along all axes.", "r2SCAN": 1.3, "its_parts": {"from_the_sites": 1.2, "from_the_lattice": 0.1}}, "relaxation_volume_at_the_reference_from_the_cell's_pressure_r2SCAN_ang3": 1.4, "clean_fault_r2SCAN": {"energy_mJ_per_m2": 24.3, "expansion_along_the_normal_ang": 0.01, "volume_for_each_site_ang3": 11.43}, "perfect_crystal_r2SCAN": {"space_group": "Fm-3m (225)", "unstrained_cell_to_which_the_indices_refer": {"a_ang": 3.576, "b_ang": 3.576, "c_ang": 3.576, "alpha": 90.0, "beta": 90.0, "gamma": 90.0}, "bulk_modulus_at_fixed_shape_and_sites_GPa": 162}, "structures_r2SCAN": {"about": "The atoms are those nearest the guest, in Å from it, with z along the fault's normal.", "cell_ang": [[7.585, -4.379, 0.0], [0.0, 8.759, 0.0], [0.0, 0.0, 33.043]], "at_a_height_of_0.0_ang": ["Fe 0.000 0.000 0.000", "Cu 1.270 2.190 0.000", "Cu 2.532 0.004 0.000", "Cu -1.262 -2.195 0.000", "Cu 1.262 -2.195 0.000", "Cu -2.532 0.004 0.000", "Cu -1.270 2.190 0.000", "Cu -1.268 0.732 -2.089", "Cu -1.268 0.732 2.089", "Cu 0.000 -1.464 -2.089", "Cu 0.000 -1.464 2.089", "Cu 1.268 0.732 -2.089", "Cu 1.268 0.732 2.089", "Cu -2.524 -1.457 -2.070", "Cu -2.524 -1.457 2.070", "Cu 2.524 -1.457 -2.070", "Cu 2.524 -1.457 2.070", "Cu 0.000 2.915 -2.070", "Cu 0.000 2.915 2.070", "Cu -3.789 -2.188 0.000", "Cu 0.000 4.376 0.000", "Cu 3.789 -2.188 0.000", "Cu -2.532 2.920 -2.072", "Cu -2.532 2.920 2.072", "Cu 1.263 -3.653 -2.072", "Cu 1.263 -3.653 2.072", "Cu -1.265 -0.731 -4.146", "Cu -1.265 -0.731 4.146", "Cu 0.000 1.461 -4.146", "Cu 0.000 1.461 4.146"], "at_the_reference": ["Fe 0.000 0.000 0.000", "Cu 1.270 0.733 -2.067", "Cu -1.270 -0.733 2.067", "Cu 1.270 -0.733 2.067", "Cu 0.000 -1.466 -2.067", "Cu 0.000 1.466 2.067", "Cu -1.270 0.733 -2.067", "Cu 1.270 2.199 0.000", "Cu 2.539 0.000 0.000", "Cu -1.270 -2.199 0.000", "Cu 1.270 -2.199 0.000", "Cu -2.539 0.000 0.000", "Cu -1.270 2.199 0.000", "Cu 2.528 1.459 2.066", "Cu -2.528 -1.459 -2.066", "Cu 0.000 -2.919 2.066", "Cu 2.528 -1.459 -2.066", "Cu -2.528 1.459 2.066", "Cu 0.000 2.919 -2.066", "Cu 3.793 2.190 0.000", "Cu 0.000 4.379 0.000", "Cu 3.793 -2.190 0.000", "Cu 1.263 0.729 4.130", "Cu -1.263 -0.729 -4.130", "Cu 0.000 -1.459 4.130", "Cu 1.263 -0.729 -4.130", "Cu -1.263 0.729 4.130", "Cu 0.000 1.459 -4.130", "Cu 2.532 -2.922 2.068", "Cu 1.264 -3.653 -2.068"]}, "notes_on_the_results": {"doubts": ["In r²SCAN the DFT code warned of lowered_symmetry."]}, "run_times": ["r²SCAN relaxation of the perfect crystal, in the DFT code (1 atoms): 12 s on 8 vCPUs (AMD EPYC).", "r²SCAN relaxation of a fault, with single points of it and of the perfect crystal, in the DFT code, in which at least one calculation stopped for want of memory (16 atoms): 551 s on 16 vCPUs (AMD EPYC).", "a search of a guest's sites and forms on the learned potential PET-MAD (192 atoms): 59 s on 16 vCPUs (Intel Xeon).", "r²SCAN runs of the wide cell without a guest, in the DFT code, 2 runs (192 atoms): 51 to 359 s each on 16 vCPUs (AMD EPYC).", "r²SCAN relaxation and single point of a guest at one site, in the DFT code, 2 runs (192 atoms): 3,091 to 3,309 s each on 32 vCPUs (AMD EPYC, Intel Xeon).", "r²SCAN relaxation and single point of a guest at one site, in the DFT code (192 atoms): 149 s on one H100.", "r²SCAN relaxation and single point of a guest at one site, in the DFT code (192 atoms): 173 s on one H200.", "r²SCAN relaxation and single point of a guest at one site, in the DFT code (192 atoms): 3,711 s on 16 vCPUs (AMD EPYC).", "PBEsol search for the perfect crystal's volume, in the DFT code (1 atoms): 4 s on 8 vCPUs (AMD EPYC).", "PBEsol single points on r²SCAN's structures, in the DFT code, 4 runs (192 atoms): 923 to 2,783 s each on 16 vCPUs (AMD EPYC).", "RPBE search for the perfect crystal's volume, in the DFT code (1 atoms): 6 s on 8 vCPUs (AMD EPYC).", "RPBE single points on r²SCAN's structures, in the DFT code, 4 runs (192 atoms): 714 to 1,854 s each on 16 vCPUs (AMD EPYC)."]}